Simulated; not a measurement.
{"formula": "Ag6TeSe2", "space_group": "C2/c", "property": "orbital make-up of the electronic states", "method": {"name": "r²SCAN, with Löwdin's projections of the states", "program": "our DFT code", "known_error": "In our tests on 61 crystals, our DFT code and VASP agreed within 0.05 eV on a centre and 1 point on a share nine times in ten, but another choice of orbitals often changes a share by 10 to 60% of itself, and typically moves a centre by 0.1 eV, or by 0.3 for an early metal's d and 0.7 for a metal's p."}, "notes": ["Our DFT code projects the states on free atoms' orbitals, made orthogonal by Löwdin's method, and our own script averages over energy, so counts and shares are approximate.", "A shell's centre is the mean energy of the middle 80% of its filled states, over all its element's atoms, and its marks are the means around their 10% and 90% points. Its count includes its share of the bonds, so a formally empty shell has one too.", "Energies are from the Fermi level, and states are counted down to −12 eV, or −17 for Te 5s, Te 5p and Se 4p. A shell may have gaps between its marks, so its centre is a mean and needn't be a level. Weight in a distant band can pull a mark far out, and the centre too.", "Densities of states are of both spins, and are converged to about 5%, except beside narrow peaks and in dips. Those at the Fermi level are averaged over about 0.1 eV, so beside a steep edge they take in its tail.", "The rest of the states lies in shells that aren't named, such as most elements' outer s, or in no orbital, as between the atoms. Most metals' empty p shells aren't projected on, so their neighbours' counts and shares take in part of that weight.", "These states are calculated without spin–orbit coupling, which would split Se 4p and Te 5p.", "The remaining notes are on the crystal's structure and ground state.", "r²SCAN puts Cu's and Ag's filled d levels too high, so such a compound's gap is typically 0.6 to 1.1 eV too narrow, and can close."], "structure": {"cell": {"a": 12.793, "b": 8.09, "c": 9.051, "beta": 122.21}, "sites": [["Ag", "8f", 0.0753, 0.1896, 0.4921], ["Ag", "8f", 0.0807, 0.4269, 0.9542], ["Ag", "8f", 0.1831, 0.0838, 0.2789], ["Te", "4e", 0, 0.8715, 0.25], ["Se", "8f", 0.1734, 0.4044, 0.2946]], "relaxed_in": "r²SCAN", "starting_structure": "a calculated one from the Alexandria database"}, "values": {"filled_shells": {"Ag 4d": {"electrons_per_atom": 9.9, "centre_eV": -4.23, "lower_mark_eV": -5.4, "upper_mark_eV": -2.9}, "Te 5s": {"electrons_per_atom": 1.8, "centre_eV": -11.52, "lower_mark_eV": -11.6, "upper_mark_eV": -7.1}, "Te 5p": {"electrons_per_atom": 4.8, "centre_eV": -2.84, "lower_mark_eV": -5.6, "upper_mark_eV": -0.6}, "Se 4p": {"electrons_per_atom": 4.9, "centre_eV": -3.24, "lower_mark_eV": -5.8, "upper_mark_eV": -0.7}}, "states_at_the_fermi_level_per_eV_per_atom": 0.016, "mean_states_per_eV_per_atom_in_ranges_from_the_fermi_level": {"−1.5 to 0 eV": 0.49, "−0.3 to 0 eV": 0.12, "0 to 0.3 eV": 0.009, "0 to 1.5 eV": 0.11}, "shares_at_the_fermi_level_percent": {"Se 4p": 46, "Te 5p": 25, "Ag 4d": 23, "the rest": 6}, "states_at_the_fermi_level_per_eV_per_atom_of_its_element": {"Ag 4d": 0.006, "Te 5s": 0.001, "Te 5p": 0.036, "Se 4p": 0.033}}, "ground_state": {"method": "r²SCAN", "program": "our DFT code", "energy_above_hull_meV_per_atom": 39, "magnetic_order": "none"}, "notes_on_the_results": {"notes": ["Within 1.5 eV of the Fermi level the density of states, per eV and atom and averaged over about 0.1 eV, is highest (0.77) at −0.60 eV. Within 1.5 eV of the Fermi level it is lowest (0.009) at +0.10 eV."]}, "run_times": {"this_property": ["Our DFT code, r²SCAN single point with density of states (18 atoms, 6×6×6 k-mesh, 11×11×11 k-mesh for the density of states): 4.6 min on 16 vCPUs (Intel Xeon)."]}}